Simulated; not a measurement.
{"material": "amorphous SiO₂/largely crystalline HfO₂ with an oxide layer of 50% Ag and 50% V", "family": "dipole layers between amorphous silica and largely crystalline hafnia", "design": {"dopant": "Ag", "codopant": "V", "share": 50}, "added_cations_1e14_per_cm2": {"Ag": 3.63, "V": 3.63}, "method": "Learned potentials made this structure. NEP89 quenched the two films, and PET-MAD relaxed them, and then, with every mass set to 25 u, melted the middle of the stack at 5000 K, held it at 3200 K for 4.5 ps, cooled it to 1400 K in 9 ps and then to 100 K, and relaxed it. r²SCAN at 500 eV (PAW, Γ point, dipole correction) then relaxed it for up to 12 steps, towards 0.12 eV/Å. Atoms tagged 0 stayed where the potentials put them, and those tagged 2 moved as one body. The undoped stacks' and crystalline oxides' values were calculated beforehand in the DFT code, with the same PAW files. A threshold shift is the vacuum step of a blank, which is the same stack with a layer of HfO₂, less this stack's.", "check_against_measurements": "This method missed its check: for six elements, differences between mean shifts were 0.32 V off, where 0.25 was allowed and predicting no change gives 0.44. That supports a large change's direction, and not its size. The other quantities are unchecked. No measured shift was compared for Ag. No measured shift was compared for V.", "limits": "There is no silicon channel, gate metal or fixed charge, and the layer was put at the interface by hand. The potentials have no explicit long-range electrostatics. PET-MAD's energies favour large dipoles more than r²SCAN's do, so it probably exaggerates differences between layers. The slab's free faces can set its gap. The melt's height is fixed by an assumed volume for each oxide, which the added thickness mostly repeats.", "note": "This is one small glass. Its step scatters from glass to glass by 0.6 to 1.2 V, depending on the layer, so only the mean of many is a prediction. A state's shares are as the DFT code divides it among the atoms, and another division would give other shares.", "zero_of_the_shifts": "The blank only adds HfO₂ to HfO₂, which should shift nothing, yet its vacuum step lies 0.26 ± 0.05 V from that of the stack with no layer, for an unknown cause. So the zero of these shifts is unsure by about that much, and those from the blank were mostly more negative than the measured ones.", "threshold_shift_of_all_cells_V": {"mean": -0.588, "standard_error": 0.077, "cells": 123, "mean_from_the_stack_with_no_layer": -0.32}, "r2SCAN": {"vacuum_step_hafnia_less_silica_eV": -1.553, "slab_gap_eV": 0.882, "highest_filled_state_shares": {"Si": 0.01, "O": 0.35, "Hf": 0.0, "V": 0.01, "Ag": 0.63}, "lowest_empty_state_shares": {"Si": 0.0, "O": 0.24, "Hf": 0.04, "V": 0.72, "Ag": 0.0}, "threshold_shift_V": 0.073, "largest_force_left_eV_per_angstrom": 0.096, "dopants": {"Ag": {"effective_coordination_number": 2.93, "oxygen_bond_angstrom": 2.288, "share_of_its_oxygens_on_Si": 0.3, "share_of_its_oxygens_on_Hf": 0.5}, "V": {"effective_coordination_number": 4.13, "oxygen_bond_angstrom": 1.75, "share_of_its_oxygens_on_Si": 0.17, "share_of_its_oxygens_on_Hf": 0.72}}, "Si_O_Si_bridges": 43, "oxygens_on_one_Si": 10, "O_O_bonds": 0}, "structure_from_the_learned_potentials": {"cell_angstrom": [10.5, 10.5, 29.0], "elements": "Si O Si O O O O O O Si O O Si O O O Si O O O Si O O O Si O O O O O Si O Si Si Si Si Si Si O O O O O Si Si O O O Si O O Si O Si Si O O Si O Si O O O O Si O O O O O Si O O Hf O O O O O O O O Hf Hf O Hf O O Hf O O O O O O O O O Hf Hf Hf Hf Hf Hf Hf O Hf O O O O O Hf Hf Hf Hf O O O Hf O O O Hf O O O Hf O O O O O Hf Hf O O O O Hf O Hf O O V O O O O V Ag O O Ag O O O V O Ag O O V Ag", "tags": "00101001100001000111111100000101000011100011011011010110011001000110111021122122111211212121211222121211122111121121221122221122221212211212122111111111111111111111", "positions_angstrom": [[4.132, 8.754, 5.843], [2.688, 8.373, 5.141], [9.681, 8.886, 12.508], [7.721, 10.191, 6.204], [6.468, 6.417, 12.041], [3.812, 10.216, 6.451], [1.936, 1.716, 5.962], [5.155, 1.425, 9.706], [3.662, 0.238, 14.053], [5.612, 3.394, 6.555], [0.353, 2.418, 8.051], [10.269, 0.332, 6.557], [8.254, 7.881, 8.378], [8.075, 4.429, 12.322], [8.756, 3.938, 7.814], [3.432, 5.638, 8.261], [9.342, 2.672, 8.645], [2.868, 2.003, 10.888], [9.879, 10.472, 12.474], [7.076, 3.027, 10.345], [4.042, 8.662, 10.714], [4.667, 3.817, 10.693], [8.243, 1.897, 12.47], [1.61, 6.534, 10.151], [0.407, 1.832, 6.513], [3.043, 1.366, 8.231], [9.001, 9.326, 8.361], [4.945, 4.82, 6.132], [0.233, 7.231, 5.463], [0.262, 8.233, 11.491], [9.237, 6.753, 5.901], [3.79, 7.757, 9.431], [8.638, 3.799, 6.187], [2.546, 6.866, 8.886], [3.883, 5.871, 6.706], [1.753, 7.31, 5.989], [1.577, 7.305, 11.597], [9.214, 1.081, 13.493], [3.454, 10.093, 10.302], [9.83, 2.774, 5.686], [2.514, 5.866, 5.811], [5.71, 3.415, 8.159], [2.868, 3.902, 12.723], [3.822, 2.969, 11.806], [7.04, 8.724, 5.985], [10.354, 2.005, 14.12], [8.14, 8.49, 12.166], [8.46, 1.379, 8.167], [5.648, 2.967, 9.693], [9.479, 2.974, 10.263], [4.424, 7.41, 6.731], [6.999, 7.739, 11.277], [5.634, 8.903, 5.181], [7.019, 5.354, 13.179], [8.272, 3.1, 11.401], [9.16, 6.843, 7.524], [8.917, 5.226, 5.473], [3.572, 1.081, 9.74], [7.744, 7.429, 9.851], [3.354, 1.25, 6.662], [6.888, 8.104, 7.507], [5.618, 8.653, 11.152], [7.098, 3.296, 5.89], [4.581, 2.198, 6.151], [8.854, 0.055, 7.317], [4.84, 2.131, 12.768], [5.978, 0.877, 15.072], [1.863, 7.658, 7.608], [7.781, 6.221, 14.301], [5.811, 4.631, 14.01], [4.712, 1.485, 14.28], [8.114, 7.74, 5.238], [9.168, 1.541, 23.804], [4.71, 4.48, 15.71], [0.177, 5.092, 20.01], [6.359, 1.538, 23.855], [9.168, 5.043, 23.802], [8.195, 8.588, 20.179], [1.429, 3.29, 22.043], [3.924, 8.539, 23.806], [5.327, 1.454, 19.995], [0.47, 6.761, 18.264], [7.263, 10.272, 16.159], [10.463, 10.288, 23.431], [8.442, 3.376, 18.195], [7.085, 4.805, 18.501], [3.919, 1.546, 23.8], [5.411, 5.102, 19.671], [7.796, 1.54, 22.332], [2.736, 1.725, 19.859], [3.96, 6.789, 21.846], [0.134, 8.591, 19.909], [9.174, 8.541, 23.805], [5.922, 2.995, 18.191], [1.375, 6.292, 12.833], [3.916, 5.043, 23.806], [6.358, 5.039, 23.856], [3.954, 3.296, 21.846], [7.665, 6.935, 16.118], [5.213, 6.79, 23.431], [1.699, 5.152, 18.555], [2.547, 5.041, 22.33], [9.642, 3.381, 19.796], [9.435, 6.894, 19.72], [4.265, 6.826, 19.814], [6.679, 3.29, 22.042], [10.466, 6.79, 23.427], [2.994, 6.813, 18.28], [6.242, 5.458, 16.697], [7.873, 1.472, 20.185], [2.158, 1.574, 17.168], [9.205, 3.289, 21.848], [1.628, 8.503, 18.503], [4.237, 3.346, 19.529], [7.796, 5.04, 22.331], [4.419, 10.044, 19.658], [9.208, 10.288, 21.847], [1.109, 5.04, 23.853], [6.414, 8.471, 15.8], [9.384, 10.273, 19.682], [1.108, 1.539, 23.859], [6.365, 8.541, 23.857], [6.682, 10.289, 22.039], [5.208, 3.29, 23.429], [8.179, 0.493, 17.963], [8.857, 8.747, 16.463], [6.684, 6.791, 22.045], [5.216, 10.288, 23.43], [1.432, 10.29, 22.043], [3.958, 10.287, 21.848], [2.861, 4.938, 20.197], [9.208, 6.791, 21.845], [5.428, 8.368, 19.609], [2.551, 8.541, 22.331], [2.545, 1.54, 22.332], [5.816, 0.208, 17.975], [0.724, 3.263, 18.316], [1.435, 6.792, 22.037], [8.123, 5.034, 20.241], [10.459, 3.289, 23.432], [3.311, 5.66, 14.969], [7.8, 8.54, 22.333], [1.115, 8.538, 23.854], [1.011, 4.373, 14.737], [10.284, 8.08, 15.688], [0.584, 10.418, 18.358], [4.157, 2.68, 15.24], [2.876, 8.518, 20.257], [1.272, 8.525, 16.383], [2.124, 5.05, 13.832], [3.247, 10.183, 16.092], [3.464, 4.09, 17.801], [10.448, 1.551, 20.029], [4.846, 8.723, 14.169], [9.844, 6.502, 15.856], [3.212, 9.793, 18.156], [8.467, 0.296, 14.695], [1.435, 1.512, 18.604], [8.151, 6.506, 18.106], [10.388, 2.81, 16.172], [10.162, 8.412, 13.987], [3.015, 8.076, 11.873], [6.72, 1.484, 18.774], [1.711, 1.073, 13.958]]}, "structure_after_r2SCAN": {"cell_angstrom": [10.5, 10.5, 29.0], "elements": "Si O Si O O O O O O Si O O Si O O O Si O O O Si O O O Si O O O O O Si O Si Si Si Si Si Si O O O O O Si Si O O O Si O O Si O Si Si O O Si O Si O O O O Si O O O O O Si O O Hf O O O O O O O O Hf Hf O Hf O O Hf O O O O O O O O O Hf Hf Hf Hf Hf Hf Hf O Hf O O O O O Hf Hf Hf Hf O O O Hf O O O Hf O O O Hf O O O O O Hf Hf O O O O Hf O Hf O O V O O O O V Ag O O Ag O O O V O Ag O O V Ag", "tags": "00101001100001000111111100000101000011100011011011010110011001000110111021122122111211212121211222121211122111121121221122221122221212211212122111111111111111111111", "positions_angstrom": [[4.132, 8.754, 5.843], [2.688, 8.373, 5.141], [9.705, 9.043, 12.274], [7.721, 10.191, 6.204], [6.471, 6.487, 11.972], [3.812, 10.216, 6.451], [1.936, 1.716, 5.962], [5.135, 1.507, 9.767], [3.828, 0.329, 13.702], [5.612, 3.394, 6.555], [0.353, 2.418, 8.051], [10.269, 0.332, 6.557], [8.254, 7.881, 8.378], [8.262, 4.594, 12.159], [8.756, 3.938, 7.814], [3.432, 5.638, 8.261], [9.342, 2.672, 8.645], [2.811, 2.089, 10.84], [9.863, 10.628, 12.118], [7.036, 3.207, 10.344], [4.029, 8.711, 10.687], [4.565, 3.961, 10.558], [8.186, 2.033, 12.418], [1.657, 6.492, 10.175], [0.407, 1.832, 6.513], [3.043, 1.366, 8.231], [9.001, 9.326, 8.361], [4.945, 4.82, 6.132], [0.233, 7.231, 5.463], [0.286, 8.285, 11.332], [9.237, 6.753, 5.901], [3.761, 7.813, 9.404], [8.638, 3.799, 6.187], [2.546, 6.866, 8.886], [3.883, 5.871, 6.706], [1.753, 7.31, 5.989], [1.577, 7.337, 11.576], [9.35, 1.239, 13.226], [3.44, 10.151, 10.322], [9.83, 2.774, 5.686], [2.514, 5.866, 5.811], [5.71, 3.415, 8.159], [2.822, 4.0, 12.654], [3.771, 3.105, 11.692], [7.04, 8.724, 5.985], [10.538, 2.215, 13.68], [8.152, 8.611, 12.053], [8.46, 1.379, 8.167], [5.616, 3.054, 9.695], [9.481, 2.975, 10.235], [4.424, 7.41, 6.731], [6.997, 7.812, 11.22], [5.634, 8.903, 5.181], [7.16, 5.43, 13.028], [8.283, 3.209, 11.331], [9.16, 6.843, 7.524], [8.917, 5.226, 5.473], [3.559, 1.132, 9.747], [7.751, 7.421, 9.832], [3.354, 1.25, 6.662], [6.888, 8.104, 7.507], [5.614, 8.711, 11.091], [7.098, 3.296, 5.89], [4.581, 2.198, 6.151], [8.854, 0.055, 7.317], [4.903, 2.317, 12.546], [6.196, 0.922, 14.664], [1.863, 7.658, 7.608], [7.966, 6.35, 14.061], [6.051, 4.61, 13.864], [4.878, 1.562, 14.001], [8.114, 7.74, 5.238], [9.456, 1.666, 23.366], [4.902, 4.514, 15.537], [0.44, 5.23, 19.574], [6.647, 1.664, 23.416], [9.457, 5.168, 23.364], [8.47, 8.717, 19.74], [1.717, 3.415, 21.604], [4.212, 8.665, 23.367], [5.632, 1.629, 19.597], [0.724, 6.912, 17.833], [7.436, 10.388, 15.836], [10.751, 10.413, 22.993], [8.632, 3.408, 17.79], [7.319, 4.916, 18.127], [4.207, 1.671, 23.362], [5.67, 5.225, 19.292], [8.085, 1.666, 21.893], [3.019, 1.869, 19.401], [4.248, 6.914, 21.407], [0.419, 8.725, 19.498], [9.463, 8.667, 23.366], [6.125, 3.148, 17.741], [1.359, 6.399, 12.881], [4.204, 5.168, 23.368], [6.646, 5.164, 23.417], [4.242, 3.422, 21.407], [7.836, 7.095, 15.832], [5.501, 6.915, 22.993], [1.937, 5.287, 18.11], [2.836, 5.166, 21.891], [9.913, 3.499, 19.369], [9.72, 7.023, 19.295], [4.531, 6.967, 19.367], [6.967, 3.416, 21.603], [10.754, 6.915, 22.988], [3.254, 6.95, 17.843], [6.417, 5.644, 16.417], [8.155, 1.631, 19.769], [2.294, 1.726, 16.679], [9.493, 3.414, 21.409], [1.905, 8.645, 18.093], [4.485, 3.469, 19.14], [8.084, 5.166, 21.892], [4.72, 10.198, 19.217], [9.496, 10.414, 21.409], [1.398, 5.166, 23.414], [6.582, 8.606, 15.482], [9.658, 10.391, 19.246], [1.397, 1.664, 23.42], [6.654, 8.667, 23.418], [6.971, 10.414, 21.601], [5.497, 3.416, 22.991], [8.434, 0.661, 17.577], [9.044, 8.878, 16.251], [6.972, 6.917, 21.606], [5.504, 10.414, 22.991], [1.72, 10.416, 21.604], [4.247, 10.412, 21.41], [3.114, 5.071, 19.759], [9.497, 6.917, 21.406], [5.695, 8.501, 19.116], [2.84, 8.666, 21.893], [2.833, 1.666, 21.894], [6.084, 0.38, 17.579], [0.979, 3.392, 17.935], [1.723, 6.917, 21.599], [8.406, 5.122, 19.823], [10.747, 3.414, 22.993], [3.606, 5.794, 14.682], [8.089, 8.666, 21.894], [1.404, 8.664, 23.416], [1.313, 4.521, 14.962], [10.463, 8.246, 15.418], [0.821, 10.545, 17.922], [4.379, 2.707, 15.047], [3.173, 8.64, 19.823], [1.524, 8.647, 15.996], [2.234, 5.175, 13.823], [3.36, 10.287, 15.688], [3.71, 4.239, 17.391], [10.722, 1.669, 19.599], [4.826, 8.617, 14.006], [10.033, 6.669, 15.487], [3.45, 10.002, 17.766], [8.775, 0.469, 14.522], [1.681, 1.641, 18.159], [8.43, 6.577, 17.74], [10.253, 2.877, 15.814], [10.242, 8.704, 13.767], [3.017, 8.11, 11.851], [7.023, 1.675, 18.36], [1.868, 1.201, 13.589]]}, "run_times": ["melt and quench of 2 cells with the learned potential PET-MAD, 64 runs (164 atoms): 2,254 to 5,257 s each on 4 vCPUs (AMD EPYC, Intel Xeon).", "r²SCAN relaxation, 126 runs (164 atoms): 85 to 1,202 s each on 16 vCPUs (AMD EPYC, Intel Xeon).", "HSE06 single point, 4 runs (164 atoms): 884 to 1,703 s each on 16 vCPUs (Intel Xeon)."]}